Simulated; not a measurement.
{"formula": "Ir2ZnSn", "space_group": "I4/mmm", "property": "Mössbauer parameters", "of": {"nucleus": "193Ir"}, "method": {"name": "r²SCAN", "program": "dft", "known_error": "These runs use's own PAW data, which differ from the ground state's."}, "notes": ["Spin–orbit coupling is left out, which can move the gradients at and beside Ir and Sn. In our tests it moved some heavy elements' by next to nothing, and Bi's in Bi₂Se₃ by over half."], "structure": {"cell": {"a": 4.206, "c": 6.901}, "sites": [["Ir", "4d", 0, 0.5, 0.25], ["Zn", "2a", 0, 0, 0], ["Sn", "2b", 0, 0, 0.5]], "relaxed_in": "r²SCAN", "starting_structure": "a calculated one from the Alexandria database"}, "values": {"sites": {"Ir": {"isomer_shift_mm_per_s": -1.21, "quadrupole_splitting_mm_per_s": 2.38, "Vzz_1e21_V_per_m2": 15.5, "asymmetry": 0, "Vzz_axis": "along c"}}}, "ground_state": {"method": "r²SCAN", "program": "dft", "energy_above_hull_meV_per_atom": 61, "magnetic_order": "none"}, "notes_on_the_results": {"notes": ["The parameters are for atoms at rest. Velocities are for the γ ray of 73 keV. The splitting has the sign of eQVzz, for the ground level's tabulated quadrupole moment Q of +751 mb (Stone, IAEA, INDC(NDS)-0833, 2021).", "By Löwdin's projections in the DFT code, Ir's d orbitals hold 8.37 electrons, and dxy + dx²−y² − (dxz + dyz)/2 − dz² is −0.09, with z along the axis of Vzz. These counts move charge from anions to cations, so they compare only between sites with like neighbours, and to about 0.03 electron. A positive imbalance makes Vzz more positive, but uneven p orbitals, which aren't counted, often outweigh it.", "The isomer shift is against Ir metal, from the density at the nucleus by a straight line that is fitted to the measured shifts of 7 sites. So few sites make the known error itself unsure, and five of them are complex ions, which we calculated in salts of our own choice."]}, "run_times": {"this_property": ["r²SCAN single point with electric field gradients (4 atoms, 16,384 k-points): 2.5 min on 4 vCPUs (Intel Xeon).", "r²SCAN single point with electric field gradients on a coarser k-mesh as a check (4 atoms, 6,400 k-points): 78 s on 4 vCPUs (Intel Xeon).", "r²SCAN single point (4 atoms, 3,456 k-points): 19 s on 4 vCPUs (AMD EPYC).", "Together these used 16 vCPU-minutes."]}}